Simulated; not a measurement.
{"formula": "Y4SbAsTe2", "space_group": "P2/m", "property": "electric field gradients and quadrupole couplings", "method": {"name": "r²SCAN+rVV10", "program": "dft", "known_error": "In our tests on 74 crystals, 83 quadrupole couplings of various elements lay typically 10% from the measured ones, and within 25% four times in five, though small ones can be far off."}, "notes": ["The gradients are for atoms at rest. Vzz is the tensor's principal value of largest size. A coupling is the size of eQVzz/h, for the isotope's tabulated quadrupole moment Q (Stone, IAEA, INDC(NDS)-0833, 2021). A site's number counts its element's sites in the structure's order.", "Spin–orbit coupling is left out, which can move the gradients at and beside Sb and Te. In our tests it moved some heavy elements' by next to nothing, and Bi's in Bi₂Se₃ by over half."], "caution": "Some of these results are doubtful; see the notes after them.", "structure": {"cell": {"a": 7.42, "b": 4.272, "c": 7.483, "beta": 109.11}, "sites": [["Y", "2m", 0.2702, 0, 0.7765], ["Y", "2n", 0.2551, 0.5, 0.231], ["Sb", "1a", 0, 0, 0], ["As", "1e", 0.5, 0.5, 0], ["Te", "1f", 0, 0.5, 0.5], ["Te", "1g", 0.5, 0, 0.5]], "relaxed_in": "r²SCAN+rVV10", "starting_structure": "a calculated one from the Alexandria database"}, "values": {"sites": {"Y1": {"Vzz_1e21_V_per_m2": -0.79, "asymmetry": 0.27}, "Y2": {"Vzz_1e21_V_per_m2": 0.67, "asymmetry": 0.71}, "Sb": {"Vzz_1e21_V_per_m2": 1.14, "asymmetry": 0.41, "isotope": "121Sb", "quadrupole_coupling_size_MHz": 14.9, "highest_NQR_line_MHz": 4.34}, "As": {"Vzz_1e21_V_per_m2": 0.95, "asymmetry": 0.88, "Vzz_axis": "at 53° to its shortest bond (to Y)", "isotope": "75As", "quadrupole_coupling_size_MHz": 7.14, "highest_NQR_line_MHz": 4.01}, "Te1": {"Vzz_1e21_V_per_m2": 2.03, "asymmetry": 0.46}, "Te2": {"Vzz_1e21_V_per_m2": -1.9, "asymmetry": 0.27}}}, "ground_state": {"method": "r²SCAN+rVV10", "program": "dft", "energy_above_hull_meV_per_atom": 18, "magnetic_order": "none"}, "notes_on_the_results": {"notes": ["By Löwdin's projections, As's p orbital along the axis of Vzz holds 1.37 electrons, and the two across it 1.36 each on average. These counts move charge from anions to cations, so they compare only between sites with like neighbours, and to about 0.03 electron. In our tests an imbalance of under 0.2 electron followed the gradient poorly.", "At Y1, Y2, Sb, Te1 and Te2, a coarser mesh of k-points may change the gradient by up to a quarter, or by 0.04 × 10²¹ V/m² where it is small.", "Where the asymmetry is near 1, Vzz's sign and axis say little."]}, "run_times": {"this_property": ["r²SCAN+rVV10 single point with electric field gradients, 2 runs (8 atoms): 21 s (864 k-points) and 39 s (1,760 k-points) on 16 vCPUs (AMD EPYC).", "r²SCAN+rVV10 single point (8 atoms, 384 k-points): 14 s on 16 vCPUs (AMD EPYC).", "Together these used 20 vCPU-minutes."]}}